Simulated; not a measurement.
{"title": "the first reaction of F₂ near the Ge–Ge back bond of (*Ge)(*GeH)GeF₂, on Ge(110), with one H on each top Ge atom (after 1 HF)", "sort": "an etchant's first reaction at a bond", "process": "chemical etching, by neutral molecules or atoms in a vacuum, with no ions, light or solvent", "equation": "the surface + F₂(g) → F (on a further Ge50) + F (on a further H79), with the surface's Ge46–Ge50 and Ge56–H79 parted, which frees HF, with the surface's Ge46–Ge56 formed", "notation": "A star marks an atom that is bound to the rest of the solid, a dot a dangling bond, and (g) one molecule or atom in the gas.", "surface": "Ge(110), with one H on each top Ge atom. On the reacting Ge atom, F took the place of H. The surface had already been through (*Ge)(*GeH)₂GeF + HF(g) → (*Ge)(*GeH)GeF₂ + *GeH₂. Each earlier step gave the lowest such product that a search found, whatever its barrier.", "molecules": ["F₂, fluorine"], "method": {"slab": "The slab was cut from the bulk crystal, with 5 atomic layers and an H-capped back. The lowest layer and its H are held. For this record DFT relaxed all but the 24 held atoms of the slab's 86 (Ge₆₀H₂₄F₂), in a periodic cell of 12.00 by 11.31 Å at 90° (1.36 nm²) that is 27.5 Å high. The cell's sides and the held atoms' places were set beforehand, with our DFT code, another plane-wave PAW code.", "dft": "Plane-wave PAW DFT in VASP 6.6.1, with a cutoff of 500 eV, a 2×2 mesh of k-points shifted from Γ by 0.5 and 0.5 of a step, Gaussian smearing of 0.01 eV and a dipole correction. Each gas is one molecule in a box, at the same cutoff. The PAW datasets are VASP's F_GW_new, Ge_GW, Ge_d and H_GW, whose projectors are applied in real space on slabs. Of an element's two, the one with the d shell as valence is for its atoms in the bonds that the search named, those that leave, those bound to N, O or F before the step, and a gas's. Structures were converged on r²SCAN+rVV10's own forces, to 0.045 eV/Å unless a doubt says otherwise, by our optimiser, in which a learned potential only chooses the next point. Each energy is then a single point from a fresh start, with its total moment held at a whole number. Where a closed shell on a slab had orbitals that polarise easily, or a narrow gap, a start with opposed moments was tried too, and a triplet if that won, if the gap was narrow or, in r²SCAN+rVV10, if one atom had filled and empty levels close together. A molecule with a small gap was tried at other total moments. Other methods began from r²SCAN+rVV10's moments, and on a slab kept an open shell's total. The lowest state is given, and that search can miss a lower one. The values in HSE06-D3(BJ), rev-vdW-DF2 and RPBE are such single points on r²SCAN+rVV10's structures, and not those methods' own minima or saddles. RPBE has no dispersion term, so can put a state that dispersion binds, as it does a large adsorbed molecule, far too high. Short launches in RPBE start each run, seed its spins, and print the charges of r²SCAN+rVV10's orbitals, which they then hold still. Their energies and forces, of which VASP can warn, aren't used. HSE06's exact exchange is on VASP's coarser grid (PRECFOCK = Fast), which by an estimate puts about 1% of such cases off by 0.02 to 0.05 eV, or over 10% of a small value.", "search": "Paths were searched with the potential PET-MAD (PET-MAD-S 1.6, learned from r²SCAN without spin), with D3(BJ) added. From 3 choices of reacting atoms it relaxed 111 poses with the bonds half made, tried to climb from 18 of them to saddles, and drove the bonds from 10 other starts, and found 10 paths, repeats included. The choices were of these sorts: end on; side on. 2 of the lowest paths were then tried in DFT. The record gives one that runs downhill from the gas if there is one, and otherwise the lowest, preferring those without side reactions. Each saddle has a negative curvature in DFT, and was followed down on both sides. A lower path, or another reaction altogether, may exist. Any barrier between the gas and the path's start wasn't searched for in DFT. Beside those counts, a second search from 40 new starts, with another learned potential, offered DFT no further path. Paths that begin after some other reaction were refused.", "zero_point_terms": "They are harmonic, from the vibrations of 11 atoms at and around the reacting bonds, with all the others held. DFT's are from central differences of 0.03 Å, which soften the turning of an X–H, so that a free H₂'s or HF's reads up to about 200i cm⁻¹. "}, "known_errors": ["Where 17 saddles from the same search were set against experiments, mostly for small molecules on silicon and metals, r²SCAN+rVV10's energy from the gas was off by 0.38 eV on average (70% of their mean size), and too low in 16. Against seven measured activation energies of eliminations from silanes, halodisilanes and germanes in the gas, r²SCAN+rVV10 with zero-point terms was off by 0.18 eV on average (8%), and missed our mark on the changes between like reactions (0.28 eV off, or about 100% of their mean size). On those molecules ωB97M-V (7%) and CCSD(T) (5%) met our marks. The highest step of one atom's removal didn't predict the measured activation energies of eight whole etches of Si and SiO₂, and missed our mark. Three of those, all by halogens or their atoms, had a stage for which no path to a stable product was found, and the other five were off by 0.8 eV on average (about 80%). These checks, and any counts of repeated searches, are from calculations in our DFT code, another code. The quickest 26 of 28 steps that were searched afresh in both codes had the same sort of outcome, though in one a search found only a part of the path. Their r²SCAN+rVV10 barriers and other energies differed by a mean 0.018 eV (under 2%), and by at most 0.05 eV but for two reaction energies (0.13 and 0.28 eV), whose searches probably found different products. The other 2 weren't compared.", "In a random 44 steps with a whole barrier, a harder search from another seed moved that by a mean 0.04 eV (3%), and lowered no highest saddle by over 0.05 eV, but in two it found only a barrier 0.3 or 0.5 eV (5 or 48%) higher. Of eight with a partial or stray path, it lowered one by 1.05 eV (75% of those barriers' mean). Of 11 with no barrier, it gave a saddle in one. ", "Energies are electronic ones, extrapolated to no smearing, with no zero-point, thermal or entropy terms and no spin–orbit coupling. They hold for this slab and coverage, and the slab's size wasn't varied for this case.", "A surface that earlier steps prepared may not be in its lowest form. ", "Only this bond was searched, so the etchant may react more easily at another. ", "An earlier step can leave the site far uphill, by up to 4 eV on diamond and SiC and about 1 eV on H-ended (110) faces of Si and Ge. The next step can relieve that strain, which may then be half or more of its reaction energy."], "doubts": ["Some of these results are doubtful; see the notes after them."], "reacting_bonds": {"mechanism_searched": "A search for the cleavage of just this bond found no path from the whole etchant and surface. So this one asked only for one F–F bond's parting beside it, and the equation tells what followed.", "how_the_search_began": "side on", "bonds_to_break": ["F87–F88"], "pairs_that_the_search_drew_together": ["Ge49–F87", "Ge45–F88"], "bonds_free_to_break_or_stay": ["Ge49–Ge45"]}, "outcome": "One saddle was found on the path.", "values": [{"quantity": "barrier", "definition": "The energy of the saddle less that of the path's start.", "eV": {"r²SCAN+rVV10": 0.02, "HSE06-D3(BJ)": 0.01, "rev-vdW-DF2": -0.01, "RPBE": -0.02}}, {"quantity": "saddle's energy from the gas", "definition": "The energy of the saddle less that of the reactants apart. It's negative where the saddle lies below the gas's level.", "eV": {"r²SCAN+rVV10": -0.12, "HSE06-D3(BJ)": -0.05, "rev-vdW-DF2": -0.13, "RPBE": 0.01}}, {"quantity": "reverse barrier", "definition": "The energy of the saddle less that of the path's end.", "eV": {"r²SCAN+rVV10": 5.4, "HSE06-D3(BJ)": 5.23, "rev-vdW-DF2": 5.42, "RPBE": 5.17}}, {"quantity": "largest rise", "definition": "Each method's own largest rise from one state to a later one, between the reactants and the products, among the states that it calculated. In r²SCAN+rVV10 it's from the path's start to the saddle.", "eV": {"r²SCAN+rVV10": 0.02, "HSE06-D3(BJ)": 0.01, "rev-vdW-DF2": 0.0, "RPBE": 0.04}}, {"quantity": "adsorption energy", "definition": "The energy of the path's start less that of the reactants apart. It's negative where the gas binds, before it reacts. Only places near the reacting sites were searched.", "eV": {"r²SCAN+rVV10": -0.14, "HSE06-D3(BJ)": -0.06, "rev-vdW-DF2": -0.12, "RPBE": 0.04}}, {"quantity": "reaction energy", "definition": "The energy of the path's end less that of the reactants apart. It's negative where the step releases energy. The product is the minimum in which this path ends, and may not be the lowest.", "eV": {"r²SCAN+rVV10": -5.52, "HSE06-D3(BJ)": -5.28, "rev-vdW-DF2": -5.55, "RPBE": -5.16}}], "notes": ["In the potential, 9 of the 10 paths that were found reached the product with no saddle.", "HSE06-D3(BJ)'s values, and any that build on them, are less sure for the saddle, where r²SCAN+rVV10's gap is under 0.3 eV, since exact exchange on so few k-points can open a false gap."], "states": {"about": "All of these are r²SCAN+rVV10's, unless a key names another method. An atom's number is its place in the cell, and a bonded neighbour is any atom within about 1.3 times the sum of the covalent radii, which at a saddle can be a mere contact. Energies count from the surface before the step, with any arriving gas far away. An imaginary wavenumber is from DFT's curvature along a direction that the optimiser's model gave, so its size is roughly a lower limit. Stiff vibrations are the harmonic ones above 1300 cm⁻¹, of the atoms around the reacting bonds alone. A slab's gap and edges are those of the whole thin slab at its k-points, surface states and underside included, so they aren't the material's own. Those points omit Γ, so they can overstate even the slab's gap, and serve only to compare states. Where a molecule has no bound empty level, its LUMO is a state of its box. The dipole is the whole cell's, and is positive where its positive end is on top. Bader's charges are left out where their basins were doubtful, and on a slab with covalent bonds between like atoms, where their signs can mislead. Hirshfeld's are on another scale, and are usually several times smaller. ", "in_order": [{"state": "the surface before the step", "is": "a minimum", "lengths_Å": {"Ge49–Ge45": 2.44}, "stiff_vibrations_per_cm": [2081], "bonded_neighbours_Å": {"Ge45": "Ge37 2.44, Ge49 2.44, Ge28 2.45, Ge39 2.46", "Ge49": "F85 1.76, F84 1.77, Ge45 2.44, Ge57 2.46"}, "hirshfeld_charges_e": {"Ge45": -0.01, "Ge49": 0.33}, "gap_eV": {"r²SCAN+rVV10": 2.05, "HSE06-D3(BJ)": 2.41}, "band_edges_from_the_vacuum_eV": {"r²SCAN+rVV10": {"highest_filled": -5.24, "lowest_empty": -3.19}, "HSE06-D3(BJ)": {"highest_filled": -5.42, "lowest_empty": -3.01}}, "dipole_e_Å": -0.22}, {"state": "the arriving gas", "is": "a molecule of F₂", "lengths_Å": {"F87–F88": 1.4}, "bonded_neighbours_Å": {"F87": "F88 1.40", "F88": "F87 1.40"}, "hirshfeld_charges_e": {"F87": 0.0, "F88": 0.0}, "homo_lumo_gap_eV": {"r²SCAN+rVV10": 4.66, "HSE06-D3(BJ)": 7.13}}, {"state": "the path's start", "is": "a minimum", "energy_eV": -0.14, "lengths_Å": {"F87–F88": 1.41, "Ge49–F87": 4.9, "Ge45–F88": 5.09, "Ge49–Ge45": 2.45}, "stiff_vibrations_per_cm": [2086], "bonded_neighbours_Å": {"Ge45": "Ge37 2.44, Ge49 2.45, Ge28 2.46, Ge39 2.46", "Ge49": "F85 1.77, F84 1.77, Ge45 2.45, Ge57 2.45", "F87": "F88 1.41", "F88": "F87 1.41"}, "hirshfeld_charges_e": {"Ge45": -0.01, "Ge49": 0.32, "F87": -0.01, "F88": 0.02}, "gap_eV": {"r²SCAN+rVV10": 0.36, "HSE06-D3(BJ)": 1.52}, "dipole_e_Å": -0.28}, {"state": "the saddle", "is": "a saddle", "energy_eV": -0.12, "lengths_Å": {"F87–F88": 1.41, "Ge49–F87": 4.85, "Ge45–F88": 5.21, "Ge49–Ge45": 2.44}, "stiff_vibrations_per_cm": [2086], "bonded_neighbours_Å": {"Ge45": "Ge37 2.44, Ge49 2.44, Ge28 2.45, Ge39 2.46", "Ge49": "F85 1.76, F84 1.77, Ge45 2.44, Ge57 2.46", "F87": "F88 1.41", "F88": "F87 1.41"}, "hirshfeld_charges_e": {"Ge45": -0.01, "Ge49": 0.32, "F87": 0.0, "F88": 0.02}, "gap_eV": {"r²SCAN+rVV10": 0.25, "HSE06-D3(BJ)": 1.33}, "dipole_e_Å": -0.27}, {"state": "the path's end", "is": "a minimum", "energy_eV": -5.52, "lengths_Å": {"F87–F88": 2.88, "Ge49–F87": 4.11, "Ge45–F88": 4.28, "Ge49–Ge45": 2.45}, "stiff_vibrations_per_cm": [2078], "bonded_neighbours_Å": {"Ge45": "Ge37 2.44, Ge49 2.45, Ge39 2.47, Ge28 2.47", "Ge49": "F84 1.77, F85 1.80, Ge45 2.45, Ge57 2.47", "F87": "Ge50 1.76", "F88": "H79 0.95"}, "hirshfeld_charges_e": {"Ge45": 0.0, "Ge49": 0.32, "F87": -0.24, "F88": -0.19}, "gap_eV": {"r²SCAN+rVV10": 1.48, "HSE06-D3(BJ)": 1.82}, "dipole_e_Å": -0.45, "other_bonds_since_the_reactants": "Ge46–Ge56, Ge50–F87 and H79–F88 formed, and Ge46–Ge50 and Ge56–H79 parted"}]}, "structures": {"about": "Positions in Å of the reacting groups and the atoms that hold them, with the vacuum along +z. The minima and saddles are r²SCAN+rVV10's. The slab is periodic in its plane, so two bonded atoms may be printed a cell apart.", "the path's start": "Ge28 6.00 1.41 11.25; Ge37 3.98 -1.46 13.25; Ge39 8.03 -1.48 13.28; Ge45 6.00 -0.10 13.19; Ge49 6.45 1.03 15.32; Ge50 5.98 -4.28 15.22; Ge57 8.06 2.89 15.27; H79 3.98 -1.94 16.47; F84 7.57 -0.10 16.11; F85 5.16 0.73 16.48; F87 5.94 -1.98 19.15; F88 5.72 -0.97 18.19", "the saddle": "Ge28 6.00 1.41 11.24; Ge37 3.98 -1.46 13.24; Ge39 8.04 -1.49 13.27; Ge45 6.01 -0.11 13.17; Ge49 6.43 1.01 15.30; Ge50 5.99 -4.26 15.22; Ge57 8.03 2.87 15.28; H79 3.99 -1.92 16.46; F84 7.51 -0.11 16.14; F85 5.08 0.71 16.40; F87 6.67 -1.93 19.15; F88 5.79 -1.31 18.23", "the path's end": "Ge28 6.03 1.41 11.28; Ge37 4.13 -1.59 13.25; Ge39 8.11 -1.48 13.30; Ge45 6.06 -0.11 13.23; Ge49 6.43 1.03 15.37; Ge50 6.31 -3.43 16.42; Ge57 8.05 2.89 15.32; H79 4.22 -0.68 16.68; F84 7.48 -0.14 16.18; F85 5.13 0.69 16.57; F87 5.99 -2.30 17.74; F88 3.58 -1.35 16.49"}, "notes_on_the_results": {"doubts": ["By the path's end, Ge46–Ge50 and Ge56–H79 parted too. The search didn't ask for that, and the energies include it.", "At the saddle none of the step's own bonds is clearly forming or breaking: each is either well beyond a bond's length or little changed by the unstable mode, in which F88 moves most. So it's either a very loose saddle or that of another motion on the way, such as a group's turning. Values that rest on it are this path's, and a better path may lie lower."]}, "run_times": ["r²SCAN+rVV10 relaxation in VASP, with the learned potential PET-MAD choosing the steps (84 atoms): 532 s on 16 vCPUs (AMD EPYC).", "r²SCAN+rVV10 single point in VASP, after a rough start in RPBE, 14 runs (84 to 88 atoms): 218 to 5,387 s each on 32 vCPUs (AMD EPYC, Intel Xeon).", "search for the lowest product with the learned potential PET-MAD and D3(BJ), 2 runs (86 to 88 atoms): 179 to 189 s each on 16 vCPUs (Intel Xeon).", "r²SCAN+rVV10 relaxation in VASP, with the learned potential PET-MAD choosing the steps, 10 runs (84 to 88 atoms): 403 to 2,167 s each on 32 vCPUs (AMD EPYC, Intel Xeon).", "r²SCAN+rVV10 relaxation of a molecule in VASP, with the learned potential PET-MAD choosing the steps, 2 runs (2 atoms): 112 to 123 s each on 8 vCPUs (AMD EPYC).", "r²SCAN+rVV10 single point of a molecule in VASP, after a rough start in RPBE, 2 runs (2 atoms): 94 to 95 s each on 8 vCPUs (AMD EPYC).", "relaxations with the learned potential PET-MAD and D3(BJ) (86 atoms): 174 s on 8 vCPUs (AMD EPYC).", "search for the step's paths with the learned potential PET-MAD and D3(BJ), 2 runs (88 atoms): 1,013 to 3,456 s each on 16 vCPUs (AMD EPYC, Intel Xeon).", "starts for a second search with the learned potential PET-MAD and D3(BJ), 2 runs (88 atoms): 208 to 451 s each on 8 vCPUs (AMD EPYC).", "searches for saddles and their ends with a learned potential, and not DFT, 2 runs (88 atoms): 43 to 45 s each on one shared H100.", "rev-vdW-DF2 single point of a molecule in VASP, after a rough start in RPBE (2 atoms): 82 s on 8 vCPUs (AMD EPYC).", "RPBE single point of a molecule in VASP, after a rough start in RPBE (2 atoms): 48 s on 8 vCPUs (AMD EPYC).", "HSE06-D3(BJ) single point of a molecule in VASP, after a rough start in RPBE (2 atoms): 30 s on 8 vCPUs (AMD EPYC).", "rev-vdW-DF2 single point in VASP, after a rough start in RPBE, 6 runs (86 to 88 atoms): 311 to 3,297 s each on 16 vCPUs (AMD EPYC).", "RPBE single point in VASP, after a rough start in RPBE, 6 runs (86 to 88 atoms): 242 to 2,146 s each on 16 vCPUs (AMD EPYC, Intel Xeon).", "HSE06-D3(BJ) single point in VASP, after a rough start in RPBE, 6 runs (86 to 88 atoms): 1,293 to 1,956 s each on 32 vCPUs (AMD EPYC, Intel Xeon).", "r²SCAN+rVV10 force constants by finite differences in VASP, 6 runs (86 to 88 atoms): 4,111 to 10,044 s each on 32 vCPUs (AMD EPYC, Intel Xeon).", "r²SCAN+rVV10 force constants by finite differences in VASP (2 atoms): 323 s on 8 vCPUs (AMD EPYC).", "r²SCAN+rVV10 search for saddles and their ends in VASP, with the learned potential PET-MAD choosing the steps (88 atoms): 27,740 s on 32 vCPUs (Intel Xeon).", "search for open lines to the bond with the learned potential PET-MAD and D3(BJ) (88 atoms): 504 s on 16 vCPUs (AMD EPYC).", "search for an intact product with the learned potential PET-MAD and D3(BJ) (88 atoms): 472 s on 16 vCPUs (AMD EPYC)."]}